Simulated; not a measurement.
{"material": "amorphous Sr₀.₇Sc₀.₃O₁.₁₅ on 4H-SiC", "family": "amorphous insulators on GaN and silicon carbide", "design": {"channel": "4H-SiC", "host": "Sr", "guest": "Sc", "share": 0.3, "nitrogen": 0}, "what": "one cell of amorphous Sr₀.₇Sc₀.₃O₁.₁₅", "formula": "Sc14Sr33O54", "method": "Quenched from the melt with the learned potential PET-MAD, which also gave the vibrations, and relaxed with its cell in r²SCAN (our DFT code). The gap with vibrations is from one snapshot, so its difference from the gap at rest is noisy. A gap is at Γ. It passes over one filled level for every 20 anions, and up to as many empty ones that are spread over fewer than ten atoms. Our DFT code is version 0.2.0, and VASP is version 6.6.1, in our patched build r10. PET-MAD gives forces in two ways, as the gradient of its energy and by a quicker direct prediction, which needn't agree with it. This cell was quenched with the gradient, and the glasses in the method's own check against measurements with the direct forces. The optical permittivity is from r²SCAN in VASP.", "check_against_measurements": {"summary": "Barriers for holes were compared with 18 photoemission values from three groups, mostly of simple oxides on GaN. A change of insulator within one group's values was 0.63 eV off, against 1.03 eV for predicting no change, but among the metal oxides alone it was hardly better than predicting no change. Barriers for electrons failed the same check (1.6 eV off, no better than no change), and oxynitrides, the interface's own dipole and the other properties are unchecked.", "properties": {"barrier for holes": {"bar": "missed, with an error in a change of 0.63 eV, where 0.5 was allowed and predicting no change gives 1.03", "least_change_taken_as_resolved": "0.65 eV"}}, "failed": {"barrier for electrons": "an error in a change of 1.63 eV, against a bar of 0.50 and 1.60 for predicting no change"}}, "known_limit": "Against 12 measured cases on GaN and SiC, ten of this method's conduction edges were within about 0.8 eV, as often high as low. MgO's was about 3 eV too low, and that of an oxide of Al and Ti 1.5 eV too high. So a change in the barrier for electrons between insulators was no better than predicting none.", "caveats": ["By our own rule, a cell is partly crystallised if its cations' strongest Bragg peak is over half a perfect crystal's. Glassy ones have 0.15 to 0.4 of it, and some lie between.", "The hybrid's gaps of these glasses can miss those of real films by about 2 eV either way. Silica's is 9.9 eV against a measured 8.9 (Afanas'ev and Stesmans, 2000), and MgO's barriers on GaN are 2.3 eV for holes and 0.1 for electrons, against a measured 1.2 and 2.8 (Supardan and colleagues, 2019)."], "quench_ps": 13.8, "partly_crystallised": false, "density_g_cm3": 4.153, "optical_permittivity_zz": 3.403, "gap_ev": {"r2scan": 3.238, "hse06": 4.164, "dielectric_dependent_pbe0": 5.261, "dielectric_dependent_pbe0_with_vibrations": 4.93}, "cations": {"Sc": {"anions_around": 4.5, "median_bond_angstrom": 2.022}, "Sr": {"anions_around": 5.697, "median_bond_angstrom": 2.531}}, "largest_force_left_ev_angstrom": 0.063, "structure_from_learned_potential": {"lattice_angstrom": [[12.115, 0.0, 0.0], [0.0, 12.115, 0.0], [0.0, 0.0, 12.115]], "sites_fractional": [["Sc", 0.7027, 0.5138, 0.9338], ["Sr", 0.0624, 0.9562, 0.2937], ["Sr", 0.8957, 0.783, 0.97], ["O", 0.3612, 0.8176, 0.4406], ["Sr", 0.7621, 0.5976, 0.6804], ["O", 0.0104, 0.3441, 0.7185], ["O", 0.6586, 0.7234, 0.2543], ["Sr", 0.1335, 0.6038, 0.9504], ["O", 0.2896, 0.3964, 0.9773], ["Sr", 0.4061, 0.5347, 0.8864], ["O", 0.4505, 0.0423, 0.6497], ["Sc", 0.2108, 0.7615, 0.4901], ["Sr", 0.4207, 0.0107, 0.0552], ["O", 0.0882, 0.7914, 0.8796], ["O", 0.2867, 0.976, 0.8968], ["Sr", 0.8912, 0.0422, 0.072], ["O", 0.7437, 0.9095, 0.0473], ["Sr", 0.3897, 0.2542, 0.5878], ["Sc", 0.453, 0.9, 0.5558], ["Sc", 0.9078, 0.5049, 0.0876], ["Sr", 0.0798, 0.6426, 0.29], ["Sr", 0.0589, 0.4988, 0.5823], ["O", 0.0376, 0.4199, 0.0121], ["O", 0.8946, 0.1758, 0.2114], ["O", 0.9408, 0.3731, 0.465], ["O", 0.9034, 0.4517, 0.238], ["O", 0.5591, 0.4556, 0.9898], ["Sr", 0.9034, 0.3018, 0.8827], ["Sc", 0.8521, 0.0415, 0.7408], ["O", 0.6507, 0.6712, 0.8398], ["Sr", 0.8472, 0.7531, 0.2247], ["Sr", 0.6246, 0.538, 0.1851], ["Sc", 0.5942, 0.3979, 0.4678], ["O", 0.4629, 0.8566, 0.1791], ["Sr", 0.1092, 0.0157, 0.8115], ["O", 0.2403, 0.1567, 0.7316], ["Sc", 0.1826, 0.4049, 0.0959], ["Sc", 0.3509, 0.8984, 0.2856], ["O", 0.2589, 0.0051, 0.1939], ["Sr", 0.3396, 0.538, 0.6153], ["O", 0.199, 0.8039, 0.6485], ["O", 0.4428, 0.5834, 0.2404], ["Sc", 0.3708, 0.0779, 0.7942], ["O", 0.5431, 0.1659, 0.1564], ["O", 0.7404, 0.1714, 0.7865], ["O", 0.8931, 0.6359, 0.392], ["O", 0.6823, 0.4113, 0.3235], ["Sr", 0.8171, 0.3164, 0.6268], ["Sr", 0.8675, 0.1048, 0.3975], ["Sr", 0.5891, 0.3102, 0.7839], ["O", 0.7687, 0.621, 0.0468], ["O", 0.4117, 0.3922, 0.7404], ["Sr", 0.0828, 0.2149, 0.5797], ["Sr", 0.6475, 0.9265, 0.3042], ["Sr", 0.6517, 0.0429, 0.9125], ["O", 0.7304, 0.4792, 0.5298], ["O", 0.2362, 0.7762, 0.2357], ["Sr", 0.5268, 0.6884, 0.3987], ["Sc", 0.0519, 0.7768, 0.7195], ["O", 0.4317, 0.0317, 0.3632], ["O", 0.5212, 0.888, 0.9016], ["O", 0.8658, 0.119, 0.5964], ["Sr", 0.3161, 0.7895, 0.8136], ["O", 0.9902, 0.6498, 0.0938], ["Sr", 0.323, 0.4532, 0.3523], ["O", 0.6, 0.2787, 0.5863], ["O", 0.2155, 0.3122, 0.2227], ["Sr", 0.7395, 0.282, 0.1848], ["O", 0.213, 0.5457, 0.171], ["Sc", 0.3294, 0.6639, 0.1589], ["Sc", 0.8339, 0.4826, 0.393], ["O", 0.319, 0.6932, 0.9968], ["Sc", 0.5263, 0.1612, 0.322], ["O", 0.443, 0.2867, 0.3872], ["Sr", 0.2097, 0.3566, 0.79], ["O", 0.0759, 0.811, 0.4211], ["O", 0.2247, 0.3646, 0.5558], ["O", 0.4809, 0.5126, 0.4799], ["Sr", 0.8975, 0.8064, 0.5042], ["O", 0.6713, 0.1234, 0.3789], ["O", 0.5977, 0.8823, 0.4944], ["Sr", 0.4483, 0.2969, 0.04], ["O", 0.7896, 0.3971, 0.0247], ["O", 0.4677, 0.7835, 0.6766], ["O", 0.7529, 0.4403, 0.7938], ["O", 0.4737, 0.156, 0.8978], ["Sr", 0.2681, 0.1572, 0.3258], ["O", 0.941, 0.0888, 0.8795], ["O", 0.2036, 0.6006, 0.4626], ["Sc", 0.5967, 0.8169, 0.7774], ["O", 0.2312, 0.5711, 0.7798], ["O", 0.9982, 0.8936, 0.1139], ["Sr", 0.6482, 0.0796, 0.5853], ["O", 0.0856, 0.1316, 0.3967], ["O", 0.7147, 0.9346, 0.7489], ["O", 0.9498, 0.6629, 0.6627], ["Sr", 0.1791, 0.8652, 0.0566], ["O", 0.8522, 0.9172, 0.3443], ["Sr", 0.604, 0.7724, 0.0528], ["Sr", 0.0232, 0.2985, 0.2927], ["O", 0.9703, 0.9169, 0.6981]]}, "structure_after_r2scan": {"lattice_angstrom": [[12.124, -0.487, 0.008], [-0.487, 11.98, -0.166], [0.008, -0.166, 12.093]], "sites_fractional": [["Sc", 0.7053, 0.511, 0.9392], ["Sr", 0.0624, 0.955, 0.2923], ["Sr", 0.9069, 0.7712, 0.9628], ["O", 0.3621, 0.8128, 0.4404], ["Sr", 0.7618, 0.5989, 0.6818], ["O", 0.0136, 0.3379, 0.7187], ["O", 0.6608, 0.7298, 0.2444], ["Sr", 0.1342, 0.5938, 0.9329], ["O", 0.2874, 0.4032, 0.9696], ["Sr", 0.4191, 0.5408, 0.8857], ["O", 0.4517, 0.0303, 0.6635], ["Sc", 0.209, 0.7582, 0.4875], ["Sr", 0.4267, 0.0043, 0.0602], ["O", 0.09, 0.7887, 0.8726], ["O", 0.2856, 0.974, 0.9063], ["Sr", 0.8828, 0.0452, 0.078], ["O", 0.702, 0.9501, 0.073], ["Sr", 0.3864, 0.249, 0.5846], ["Sc", 0.4521, 0.888, 0.5655], ["Sc", 0.914, 0.5029, 0.0886], ["Sr", 0.0746, 0.6325, 0.2923], ["Sr", 0.0711, 0.4946, 0.5933], ["O", 0.0344, 0.4169, 0.0103], ["O", 0.8968, 0.1895, 0.2113], ["O", 0.9416, 0.3768, 0.4642], ["O", 0.9252, 0.4665, 0.2427], ["O", 0.5575, 0.454, 0.9929], ["Sr", 0.8983, 0.3014, 0.8813], ["Sc", 0.8508, 0.0402, 0.7387], ["O", 0.6441, 0.6626, 0.8472], ["Sr", 0.8508, 0.7491, 0.224], ["Sr", 0.6234, 0.5351, 0.188], ["Sc", 0.5939, 0.4008, 0.4662], ["O", 0.4575, 0.8482, 0.1891], ["Sr", 0.1029, 0.0237, 0.8432], ["O", 0.239, 0.1514, 0.7397], ["Sc", 0.1815, 0.402, 0.0889], ["Sc", 0.347, 0.899, 0.292], ["O", 0.2607, 0.9978, 0.1929], ["Sr", 0.3578, 0.5495, 0.6126], ["O", 0.2074, 0.8059, 0.6457], ["O", 0.4417, 0.5825, 0.2296], ["Sc", 0.3664, 0.0759, 0.7996], ["O", 0.5256, 0.1718, 0.165], ["O", 0.7377, 0.1708, 0.7735], ["O", 0.88, 0.6449, 0.3894], ["O", 0.6867, 0.4111, 0.3218], ["Sr", 0.8202, 0.3165, 0.6249], ["Sr", 0.8699, 0.1141, 0.3939], ["Sr", 0.5867, 0.3087, 0.7817], ["O", 0.7777, 0.623, 0.0507], ["O", 0.421, 0.3993, 0.7339], ["Sr", 0.081, 0.1981, 0.5847], ["Sr", 0.6551, 0.9348, 0.2888], ["Sr", 0.6443, 0.0461, 0.904], ["O", 0.7376, 0.4744, 0.5332], ["O", 0.2305, 0.7702, 0.2411], ["Sr", 0.5269, 0.7012, 0.3877], ["Sc", 0.0564, 0.7895, 0.712], ["O", 0.4182, 0.0411, 0.376], ["O", 0.5157, 0.8745, 0.8991], ["O", 0.8673, 0.1139, 0.5921], ["Sr", 0.3158, 0.7881, 0.8155], ["O", 0.0046, 0.6533, 0.0829], ["Sr", 0.3253, 0.4547, 0.3497], ["O", 0.5936, 0.2757, 0.5808], ["O", 0.2283, 0.3035, 0.2021], ["Sr", 0.7323, 0.2714, 0.1862], ["O", 0.2088, 0.5368, 0.1826], ["Sc", 0.3263, 0.6643, 0.1614], ["Sc", 0.8365, 0.4826, 0.3946], ["O", 0.3125, 0.6915, 0.9998], ["Sc", 0.5234, 0.1655, 0.3294], ["O", 0.445, 0.2947, 0.3884], ["Sr", 0.2189, 0.3557, 0.78], ["O", 0.077, 0.8141, 0.4244], ["O", 0.2281, 0.3568, 0.5567], ["O", 0.4939, 0.5226, 0.4717], ["Sr", 0.8973, 0.8147, 0.5019], ["O", 0.6736, 0.1308, 0.3695], ["O", 0.5928, 0.8885, 0.492], ["Sr", 0.4318, 0.2978, 0.0487], ["O", 0.785, 0.3947, 0.0296], ["O", 0.4672, 0.7605, 0.6743], ["O", 0.7585, 0.4426, 0.7968], ["O", 0.4744, 0.1594, 0.9023], ["Sr", 0.2687, 0.1602, 0.3171], ["O", 0.9263, 0.0924, 0.8856], ["O", 0.2022, 0.5944, 0.4612], ["Sc", 0.5943, 0.803, 0.7796], ["O", 0.2405, 0.5693, 0.7709], ["O", 0.9903, 0.8973, 0.1025], ["Sr", 0.6466, 0.0819, 0.58], ["O", 0.084, 0.1361, 0.3908], ["O", 0.7177, 0.9226, 0.7523], ["O", 0.953, 0.6661, 0.6604], ["Sr", 0.1727, 0.8488, 0.0622], ["O", 0.8591, 0.9219, 0.3381], ["Sr", 0.5969, 0.7739, 0.0561], ["Sr", 0.0338, 0.3111, 0.2966], ["O", 0.9786, 0.9299, 0.7037]]}, "run_times": ["r²SCAN and HSE06 on the channel's crystal in our DFT code (8 atoms): 8 s on 16 vCPUs (Intel Xeon).", "melt and quench of the insulator on the channel with PET-MAD, 10 runs (279 atoms): 1,372 to 1,769 s each on 16 vCPUs (AMD EPYC).", "r²SCAN relaxation of the stack in our DFT code, 10 runs (375 atoms): 233 to 799 s each on 16 vCPUs (Intel Xeon).", "melt, quench and vibrations of the glass with PET-MAD, on its energy's gradient, 6 runs (101 atoms): 3,146 to 3,506 s each on 4 vCPUs (AMD EPYC).", "r²SCAN relaxation of the glass in our DFT code, 6 runs (101 atoms): 205 to 567 s each on 16 vCPUs (AMD EPYC, Intel Xeon).", "levels of the glass in our DFT code, once with HSE06 and twice with dielectric-dependent PBE0, 6 runs (101 atoms): 300 to 724 s each on 16 vCPUs (AMD EPYC, Intel Xeon)."]}